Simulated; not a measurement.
{"formula": "ScAg", "space_group": "Pm-3m", "property": "relaxed structure and ground state", "method": {"name": "revPBE+D3", "program": "dft", "in_general": "The crystal is relaxed with density functional theory in a plane-wave PAW code, using revPBE+D3, with spin. That is revPBE, a GGA functional, with the D3(BJ) correction for dispersion forces. DFT starts from a learned potential's guess (PET-MAD or PET-OMat) where that lies near the starting structure, and from the starting structure too where the guess goes far. A few collinear magnetic orders are tried wherever a moment survives, and the relaxation keeps the starting symmetry unless such an order lowers it. All this is at 0 K, for perfectly ordered crystals, without zero-point energy, spin–orbit coupling or a Hubbard U."}, "structure": {"cell": {"a": 3.363}, "sites": [["Sc", "1a", 0, 0, 0], ["Ag", "1b", 0.5, 0.5, 0.5]], "relaxed_in": "revPBE+D3", "starting_structure": "a measured one from the Crystallography Open Database", "before_relaxation": {"space_group": "Pm-3m", "cell": {"a": 3.412}, "sites": [["Sc", "1a", 0, 0, 0], ["Ag", "1b", 0.5, 0.5, 0.5]]}}, "values": {"volume_Å3_per_atom": 19.02, "density_g_per_cm3": 6.67, "formation_energy_eV_per_atom": -0.286, "band_gap_eV": 0.0, "magnetic_order": "none"}, "measured": ["Measured at an unlisted temperature: a = 3.412 Å (Transactions of the Metallurgical Society of AIME 224, 1082, 1962; COD 1509537). The relaxed volume is 4.2% smaller."], "notes_on_the_results": {"notes": ["Relaxed ScAg: space group Pm-3m, 2 atoms in the primitive cell, 19.02 Å³ per atom, 6.67 g/cm³", "Neighbours: Sc has 8 Ag at 2.91 Å and 6 Sc at 3.36 Å. Ag has 8 Sc at 2.91 Å and 6 Ag at 3.36 Å.", "Formation energy: −0.286 eV per atom, from hcp Sc (space group P6_3/mmc) and fcc Ag (space group Fm-3m).", "Magnetism: no moments. No lower state came from starting with parallel or opposed spins.", "Band gap (revPBE+D3): none, so it is a metal. The density of states at the Fermi level, averaged over about 0.1 eV, is 0.75 per eV per atom."]}, "run_times": {"this_calculation": ["revPBE+D3 single point, 12 runs: from 3 s (2 atoms, 2,048 k-points, light settings) to 8 s (4 atoms, 1,024 k-points, spin-polarised, light settings) on 4 vCPUs, summing to 60 s.", "revPBE+D3 relaxation, 2 runs (2 atoms): 6 s (5,488 k-points, 4 steps) and 7 s (2,916 k-points, 5 steps) on 4 vCPUs.", "revPBE+D3 single point with band energies (2 atoms, 1,024 k-points, bands at 190 k-points): 4 s on 4 vCPUs (AMD EPYC).", "s-dftd3, D3 dispersion energies at several volumes (2 atoms): 1 s on 4 vCPUs (Intel Xeon).", "Together these used 5.2 vCPU-minutes."]}}